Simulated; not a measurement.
{"formula": "La6InBi2Te3", "space_group": "C2/m", "property": "plasma frequency and Fermi velocity", "method": {"name": "r²SCAN+rVV10", "program": "The DFT code and BoltzTraP2 26.3.1", "known_error": "In our tests on 28 metals, its plasma frequencies missed the measured ones by 13% in the median and were mostly too high, most of all in the magnets Fe and FeSn, at 1.7 and 2.6 times the measured."}, "notes": ["BoltzTraP2 interpolated the bands from 1132 irreducible k-points. The sums over the Fermi surface are at 300 K, without spin–orbit coupling. The plasma frequency is Drude's, unscreened. All electrons are taken to have one mean free path λ, which isn't calculated. Correlations that make electrons heavier are left out."], "structure": {"cell": {"a": 20.163, "b": 4.602, "c": 9.303, "beta": 102.91}, "sites": [["La", "4i", 0.1632, 0, 0.0835], ["La", "4i", 0.1672, 0, 0.5817], ["La", "4i", 0.5, 0, 0.245], ["In", "2a", 0, 0, 0], ["Bi", "4i", 0.3329, 0, 0.665], ["Te", "2c", 0, 0, 0.5], ["Te", "4i", 0.3313, 0, 0.1666]], "relaxed_in": "r²SCAN+rVV10", "starting_structure": "a calculated one from the Alexandria database"}, "values": {"plasma_frequency_eV": 2.28, "rms_fermi_velocity_1e5_m_per_s": 4.25, "resistivity_times_mean_free_path_1e-16_ohm_m2": 43.0, "lowest_plasma_frequency_eV": 2.15, "highest_plasma_frequency_eV": 2.38, "resistivity_times_mean_free_path_along_best_axis_1e-16_ohm_m2": 39.8, "resistivity_times_mean_free_path_along_worst_axis_1e-16_ohm_m2": 48.6}, "ground_state": {"method": "r²SCAN+rVV10", "program": "dft", "energy_above_hull_meV_per_atom": 31, "magnetic_order": "none"}, "notes_on_the_results": {"notes": ["The plasma frequency is 2.38 eV along b, 2.31 at 25° from [101] and 2.15 at 17° from [10−1], with a root mean square of 2.28. On their own k-mesh, these sums have 0.39 states per eV and atom at the Fermi level.", "The resistivity times λ is 39.8 × 10⁻¹⁶ Ω m² along b, 41.6 at 21° from the normal to the ab plane and 48.6 along [10−1], with a harmonic mean of 43.0."]}, "run_times": {"this_property": ["r²SCAN+rVV10 single point with band energies, 7 runs (12 atoms, 120 k-points): from 20 s (bands at 58 k-points) to 88 s (bands at 1,132 k-points) on 16 vCPUs (AMD EPYC), summing to 6.1 min.", "BoltzTraP2, band interpolation and Boltzmann transport, 4 runs (12 atoms): from 2 s (6 bands, 384 irreducible k-points) to 8 s (6 bands, 1,132 irreducible k-points) on 4 vCPUs (AMD EPYC), summing to 16 s.", "Together these used 98 vCPU-minutes."]}}